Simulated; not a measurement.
{"formula": "Ba3MgNb2O9", "space_group": "P-3m1", "property": "relaxed structure and ground state", "method": {"name": "HSEsol", "program": "dft", "in_general": "The crystal is relaxed with density functional theory in a plane-wave PAW code, using HSEsol, a hybrid of PBEsol with a quarter of exact exchange at short range, with spin. DFT starts from a learned potential's guess (PET-MAD or PET-OMat) where that lies near the starting structure, and from the starting structure too where the guess goes far. A few collinear magnetic orders are tried wherever a moment survives, and the relaxation keeps the starting symmetry unless such an order lowers it. All this is at 0 K, for perfectly ordered crystals, without zero-point energy, spin–orbit coupling, a Hubbard U or long-range dispersion forces. Here r²SCAN relaxes each crystal first and searches its magnetic orders. HSEsol then relaxes it again on a coarser k-mesh, and its energy is corrected to the usual mesh by the change that r²SCAN shows between the two. In HSE06, where we tested it, that leaves an error of about 2 meV per atom in an insulator, and up to 20 in a metal. Where both functionals give a crystal no moments and a gap of over 0.15 eV, and r²SCAN shows that the coarser mesh displaces its structure, that is corrected in the same way.", "caveats": ["HSEsol keeps HSE06's screening length, which HSE06's authors chose partly by its agreement with 13 solids' measured band gaps, and this crystal may have been among them."]}, "values": {"volume_Å3_per_atom": 13.27, "density_g_per_cm3": 6.39, "formation_energy_eV_per_atom": -3.126, "band_gap_eV": 4.35, "least_direct_gap_eV": 4.58, "magnetic_order": "none"}, "structure": {"cell": {"a": 5.721, "c": 7.024}, "sites": [["Ba", "1a", 0, 0, 0], ["Ba", "2d", "1/3", "2/3", 0.334], ["Mg", "1b", 0, 0, 0.5], ["Nb", "2d", "1/3", "2/3", 0.8218], ["O", "3e", 0.5, 0, 0], ["O", "6i", 0.1719, 0.8281, 0.6749]], "relaxed_in": "HSEsol", "starting_structure": "a measured one from the Crystallography Open Database", "before_relaxation": {"space_group": "P-3m1", "cell": {"a": 5.775, "c": 7.088}, "sites": [["Ba", "1a", 0, 0, 0], ["Ba", "2d", "1/3", "2/3", 0.3319], ["Mg", "1b", 0, 0, 0.5], ["Nb", "2d", "1/3", "2/3", 0.8208], ["O", "3e", 0.5, 0, 0], ["O", "6i", 0.1706, 0.8294, 0.6743]]}}, "measured": ["Measured at an unlisted temperature: a = 5.775 Å and c = 7.088 Å (Lufaso, Chemistry of Materials, 2004; COD 4000398). The relaxed volume is 2.8% smaller. In the measured cell, the relaxed fractional coordinates put every atom within 0.02 Å of its measured place."], "notes_on_the_results": {"notes": ["Relaxed Ba₃MgNb₂O₉: space group P-3m1, 15 atoms in the primitive cell, 13.27 Å³ per atom, 6.39 g/cm³", "Neighbours: Ba1 has 12 O (6 at 2.85 and 6 at 2.86 Å) [BaO₁₂ cuboctahedron]. Ba2 has 12 O (6 at 2.86, 3 at 2.87 and 3 at 2.88 Å) [BaO₁₂ cuboctahedron]. Mg has 6 O at 2.10 Å [MgO₆ octahedron]. Nb has 6 O (3 at 1.90 and 3 at 2.07 Å) [NbO₆ octahedron, angles 87 to 93°]. O1 has 2 Nb at 2.07 Å (180° apart) and 4 Ba (2 at 2.86 and 2 at 2.87 Å). O2 has 1 Nb at 1.90 Å, 1 Mg at 2.10 Å and 4 Ba (1 at 2.85, 2 at 2.86 and 1 at 2.88 Å). The shortest Ba–Nb distance is 3.43 Å and Ba–Mg 3.50 Å.", "Formation energy: −3.126 eV per atom, from bcc Ba (space group Im-3m), hcp Mg (space group P6_3/mmc), bcc Nb (space group Im-3m) and O₂ molecules.", "Magnetism: no moments.", "r²SCAN had relaxed the crystal to 13.72 Å³ per atom.", "Band gap (HSEsol): 4.35 eV, indirect, from A to Γ. The least direct gap is 4.58 eV, at a point near k = (0, 0, 0.1). On this structure r²SCAN's gap is 3.43 eV, and its least direct gap is 3.64 eV. Here k is in the reciprocal axes of the conventional cell."]}, "run_times": {"this_calculation": ["r²SCAN single point, 4 runs (15 atoms): from 6 s (18 k-points) to 12 s (4×4×4 k-mesh, spin-polarised) on 4 vCPUs (Intel Xeon), summing to 40 s.", "r²SCAN relaxation (15 atoms, 4×4×4 k-mesh, 5 steps): 13 s on 4 vCPUs (Intel Xeon).", "HSEsol relaxation (15 atoms, 18 k-points, 7 steps): 79 s on 16 vCPUs (Intel Xeon).", "r²SCAN single point with band energies, 3 runs (15 atoms, 4×4×4 k-mesh): from 11 s (bands at 7 k-points) to 18 s (bands at 39 k-points) on 4 vCPUs (Intel Xeon), summing to 40 s.", "HSEsol single point with band energies (15 atoms, 36 k-points, bands at 2 k-points): 31 s on 16 vCPUs (AMD EPYC).", "Together these used 36 vCPU-minutes."]}}